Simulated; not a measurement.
{"formula": "SrCaMnTiO6", "space_group": "P4mm", "property": "magnetocrystalline anisotropy and orbital moments", "method": {"name": "r²SCAN with spin–orbit coupling, in the projected form, by second variation", "program": "dft", "known_error": "On insulators with first-row d³ or high-spin d⁵ ions in our tests, it missed the measured anisotropy by up to 0.35 meV per magnetic atom. On eight of those in the DFT code, second variation missed by up to 0.13 meV, which was half of that crystal's measured value, and gave the wrong sign for one with a tiny anisotropy. r²SCAN has no unique form for spins that can tilt. On 60 random magnets with small cells, in the DFT code but with older PAW data and coarser k-meshes, the spin–orbit part in its multicollinear form, which we trust less, differed from the projected form's by a median of 21%, and had the other sign for 6. In the projected form, second variation came within 10% of self-consistent runs for 56 of the 58 of those that had both."}, "notes": ["In the calculated order, spins are opposed in all of the Mn–Mn pairs at 3.83 Å and in none at 5.41 Å. The real crystal's pattern can be another.", "The anisotropy is for 0 K, and includes the dipolar energy. We haven't tested the orbital moments against measurements.", "An element's sites are numbered as they come in the structure.", "The remaining notes are on the crystal's structure and ground state.", "In our tests on oxides, the gap in r²SCAN with a U missed measured ones by 0.5 eV on average, and was about as often too wide as too narrow.", "r²SCAN+U can choose the wrong magnetic order, or give one to a crystal that really has none."], "caution": "Some of these results are doubtful; see the notes after them.", "structure": {"cell": {"a": 3.828, "c": 7.648}, "sites": [["Sr", "1a", 0, 0, 0], ["Ca", "1a", 0, 0, 0.4844], ["Mn", "1b", 0.5, 0.5, 0.2483], ["Ti", "1b", 0.5, 0.5, 0.7403], ["O", "1b", 0.5, 0.5, 0.0047], ["O", "1b", 0.5, 0.5, 0.4922], ["O", "2c", 0.5, 0, 0.2566], ["O", "2c", 0.5, 0, 0.7441]], "relaxed_in": "r²SCAN+U (U = 1.7 eV on Mn and 1.4 eV on Ti)", "starting_structure": "a calculated one from the Materials Project"}, "values": {"anisotropy_constant_MJ_per_m3": 0.029, "anisotropy_energy_meV_per_magnetic_atom": 0.02, "easy_axis": "c", "direction_is_clear_of_the_known_error": false, "orbital_moments_μB": {"spins along c": {"Mn": -0.017, "O1": 0.0}, "spins along a": {"Mn": -0.015, "O1": 0.002}}}, "ground_state": {"method": "r²SCAN+U", "program": "dft", "energy_above_hull_meV_per_atom": 42, "magnetic_order": "antiferromagnetic"}, "notes_on_the_results": {"notes": ["Spin–orbit coupling is added to the collinear state by second variation. In r²SCAN the spin moments within atomic spheres are Mn ±2.39, O1 ±0.05 μB. This calculation leaves out the U, so its moments and gap differ from the ground state's. Without spin–orbit coupling, and on a rough k-mesh, the gap is about 0.8 eV.", "The easy axis comes out as c. Spins at right angles to it, along a, cost 0.0205 meV per magnetic atom more, so K = 0.0293 MJ/m³, to within about 0.0002 from the k-points and their smearing. K is less than semilocal functionals usually miss by in an insulator, so which direction is easier isn't settled.", "In meV per magnetic atom, the energy along a less that along c is made of +0.0013 from spin–orbit coupling in second variation and +0.0192 from the dipolar fields between the atoms (without a sample's shape). Half the change in each element's spin–orbit energy is Sr +0.0009, Ca −0.0001, Mn +0.0066, Ti −0.0008, O −0.0043. That splits what two elements cause together equally between them, and would add up to the first part if second order were exact.", "Orbital moments are means over a site's atoms, projected on orthogonalised (Löwdin) atomic orbitals, in second variation, and positive where parallel to the atom's spin.", "The elements' parts nearly cancel, so second variation may be far off a self-consistent result.", "The dipolar part is summed over the spin density of the run without spin–orbit coupling. It leaves out each atom's field on itself, taking an atom to be all the points that lie nearest to it. With touching spheres as the atoms, it would be +0.0169 meV per magnetic atom, in place of +0.0192.", "In its projected form, r²SCAN sees the spin density only along the direction that is being tested, so a tilt of the spins away from that direction has no exchange field.", "By the DFT code's own check, second variation's spin–orbit part may be off even in sign, through terms of higher order in the coupling or too coarse a k-mesh.", "The finest k-mesh has 600 points, with a smearing of 0.05 eV. The directions are compared by their free energies at that smearing. The PAW data and the cutoff, of 594 eV, are the defaults of the DFT code.", "The remaining notes are on the crystal's structure and ground state.", "Another structure of this formula, one from the Materials Project in space group P2_1, lies 31 meV per atom below the crystal."]}, "run_times": {"this_property": ["r²SCAN single point (20 atoms, 75 k-points, spin-polarised): 20 s on 4 vCPUs (Intel Xeon).", "NumPy and SciPy, dipolar sum over the spin density: 11 s on 4 vCPUs (Intel Xeon).", "r²SCAN single point with force-theorem magnetic anisotropy, continued from the converged state (20 atoms, 75 k-points, 600-point k-mesh for the non-self-consistent bands, spin-polarised): 3.5 min on 4 vCPUs (Intel Xeon).", "Together these used 16 vCPU-minutes."]}}